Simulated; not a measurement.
{"formula": "C22H42Cl4N4Pd", "space_group": "C2/m", "property": "band gap under pressure", "method": {"name": "r²SCAN+rVV10, from cells of slightly less and more volume with the shape and atoms relaxed, at 0 K", "program": "dft", "known_error": "In our tests of r²SCAN on nine mostly stiff crystals without moments, the gap's dE/d ln V was on average 1.0 eV from the measured one and its dE/dP 7 meV per GPa, though a soft crystal's error per GPa can be many times that."}, "notes": ["Its molecules, chains or layers are only weakly bound to one another, so the modulus, and any slope per GPa, is rough.", "The remaining notes are on the crystal's structure and ground state.", "In a crystal of molecules, the gap in r²SCAN+rVV10 was typically 35 to 45% narrower than by G₀W₀ in our tests."], "caution": "Some of these results are doubtful; see the notes after them.", "values": {"gap_slope_with_pressure_meV_per_GPa": 46.8, "gap_slope_with_log_volume_eV": -0.62, "least_direct_gap_slope_with_log_volume_eV": -0.6, "hydrostatic_bulk_modulus_GPa": 13.1}, "structure": {"cell": {"a": 17.115, "b": 9.28, "c": 10.402, "beta": 126.04}, "sites": [["N", "4i", 0.212, 0, 0.7009], ["N", "4i", 0.3062, 0, 0.6257], ["H", "4i", 0.0767, 0, 0.4671], ["H", "4i", 0.1952, 0, 0.3718], ["H", "4i", 0.2319, 0, 0.0453], ["H", "4i", 0.366, 0, 0.8735], ["H", "4i", 0.4545, 0, 0.2104], ["H", "8j", 0.0112, 0.403, 0.1403], ["H", "8j", 0.0494, 0.3625, 0.4653], ["H", "8j", 0.0548, 0.1403, 0.6333], ["H", "8j", 0.0857, 0.1389, 0.829], ["H", "8j", 0.1084, 0.2689, 0.3963], ["H", "8j", 0.1595, 0.2317, 0.7878], ["H", "8j", 0.1773, 0.3599, 0.5824], ["H", "8j", 0.1956, 0.4038, -0.0037], ["Pd", "2a", 0, 0, 0], ["C", "4i", 0.1542, 0, 0.5371], ["C", "4i", 0.175, 0, 0.8001], ["C", "4i", 0.2129, 0, 0.4898], ["C", "4i", 0.2601, 0, 0.9745], ["C", "4i", 0.304, 0, 0.7517], ["C", "4i", 0.3932, 0, 0.6257], ["C", "4i", 0.4841, 0, 0.7957], ["C", "8j", 0.1115, 0.364, 0.4607], ["C", "8j", 0.1148, 0.1362, 0.7595], ["Cl", "8j", 0.1189, 0.1766, 0.1222]], "relaxed_in": "r²SCAN+rVV10", "starting_structure": "a measured one from the Crystallography Open Database"}, "ground_state": {"method": "r²SCAN+rVV10", "program": "dft", "energy_above_hull_meV_per_atom": 129, "band_gap_eV": 2.23, "magnetic_order": "none"}, "notes_on_the_results": {"notes": ["With 2% less and more volume (steps of 0.02 in ln V), and the shape and atoms relaxed, the pressure changes by +0.28 and −0.24 GPa, which is a bulk modulus of 13.1 GPa. Each 1% of volume changes a by 0.38%, b by 0.35% and c by 0.32%, and the angles too.", "The r²SCAN+rVV10 gap changes by +13 meV when squeezed and by −12 meV when stretched, so dE/d ln V is −0.62 eV and dE/dP is 46.8 meV per GPa.", "The gap stays direct, so the least direct gap has nearly the same slope.", "Its elastic constants didn't settle whether the structure is mechanically stable, and these results are for it with its symmetry kept.", "A slope of under 1 eV in the volume is within the method's error, so even its sign is unsure."]}, "run_times": {"this_property": ["r²SCAN+rVV10 relaxation in a fixed cell, 7 runs (73 atoms, 72 k-points): from 30 s (1 step) to 83 s (7 steps) on 16 vCPUs (Intel Xeon), summing to 6.7 min.", "r²SCAN+rVV10 single point with band energies, 3 runs (73 atoms, 16 k-points): from 16 s (bands at 27 k-points) to 41 s (bands at 45 k-points) on 16 vCPUs (Intel Xeon), summing to 87 s.", "Together these used 2.2 vCPU-hours."]}}